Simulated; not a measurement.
{"formula": "LiCaRuF6", "space_group": "P-31c", "property": "effective masses", "method": {"name": "r²SCAN without spin–orbit coupling or phonons, as the bare bands' conductivity masses, averaged over each edge's carriers at 300 K", "program": "The DFT code and BoltzTraP2 26.3.1"}, "notes": ["A carrier's mass is the harmonic mean over directions.", "The distance to the next band is the least at one k-point, among the states within 0.1 eV of the edge.", "A density-of-states mass is that of one band with both spins which would hold as many carriers.", "The moments are held in their order, which a real crystal may have lost at 300 K. Another order, even of nearly the same energy, can halve or double a heavy mass.", "Values are capped at 50 mₑ. A heavier mass is only rough, and the interpolation's noise can make it far too light.", "The remaining notes are on the crystal's structure and ground state.", "r²SCAN can choose the wrong magnetic order, or give one to a crystal that really has none."], "caution": "Some of these results are doubtful; see the notes after them.", "values": {"electron_mass_mₑ": "over 50", "electron_masses_by_direction_mₑ": {"in the ab plane": "over 50", "along c": "over 50"}, "electron_density_of_states_mass_mₑ": 24, "effective_density_of_conduction_states_at_300_K_per_cm3": 2.9e+21, "conduction_bottom_at": "Γ", "distance_to_the_next_conduction_band_of_its_spin_eV": 0.0, "distance_to_the_conduction_bottom_of_the_other_spin_eV": 1.57, "hole_mass_mₑ": 37, "hole_masses_by_direction_mₑ": {"in the ab plane": 34, "along c": 43}, "hole_density_of_states_mass_mₑ": 17, "effective_density_of_valence_states_at_300_K_per_cm3": 1.8e+21, "valence_top_at": "Γ", "distance_to_the_next_valence_band_of_its_spin_eV": 0.0, "distance_to_the_valence_top_of_the_other_spin_eV": 0.41}, "structure": {"cell": {"a": 5.193, "c": 9.809}, "sites": [["Li", "2c", "1/3", "2/3", 0.25], ["Ca", "2b", 0, 0, 0], ["Ru", "2d", "2/3", "1/3", 0.25], ["F", "12i", 0.0036, 0.3509, 0.6386]], "relaxed_in": "r²SCAN", "starting_structure": "a calculated one from the Alexandria database"}, "ground_state": {"method": "r²SCAN", "program": "dft", "energy_above_hull_meV_per_atom": 36, "magnetic_order": "ferromagnetic", "kind_of_order_is_decided_in_this_method": false}, "notes_on_the_results": {"notes": ["Electrons, whose edge lies at Γ: 180 mₑ in the ab plane and 800 along c, with a harmonic mean of 250. Their density-of-states mass, that of one band with both spins which would hold as many carriers as all their valleys do, is 24.0 mₑ. At the edge's own wavevector, the next band of its spin lies 0.02 eV higher. Among the states within 0.1 eV of the edge, that vertical distance falls to zero. The other spin's edge lies about 1.57 eV higher.", "Two bands of one spin meet at the valence top, to within 5 meV.", "The gap of these bands, 0.89 eV, is well under HSE06's, 2.81, so their edges may be other states than the real ones, or have other shapes.", "A check of the slopes at some points suggests that the interpolation makes the electrons about 10% too heavy.", "A check of the slopes at some points suggests that the interpolation makes the holes about 8% too heavy.", "The remaining notes are on the crystal's structure and ground state.", "The magnetic order is undecided, since the lowest states are too close to rank with confidence.", "Without a U, the gap in r²SCAN of a compound with moments on an open d shell can be several times too narrow.", "The ground state leaves out spin–orbit coupling, which is strong on Ru, and can change or remove the moments, and with them the order and any gap."], "on_the_method": {"known_error": "We have no test on magnets or on bands as narrow as its electrons' and holes', whose masses depend strongly on the functional, and whose real carriers often hop as small polarons."}}, "run_times": {"this_property": ["r²SCAN single point with band energies, 4 runs (18 atoms, 196 k-points, spin-polarised): from 6 s (bands at 24 k-points) to 72 s (bands at 320 k-points) on 16 vCPUs, summing to 2.2 min.", "BoltzTraP2, band interpolation and Boltzmann transport (18 atoms, 10 bands, 40 irreducible k-points): 6 s on 4 vCPUs (AMD EPYC).", "Together these used 36 vCPU-minutes."]}}